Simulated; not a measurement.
{"material": "amorphous Si₉₀Li₅Ti₅ oxide", "family": "silicate glasses and oxynitrides", "design": {"base": "Si", "second": "Ti", "second_percent": 5, "third": "Li", "third_percent": 5, "fourth": null, "fourth_percent": 0, "nitrogen": 0}, "nominal_atomic_percent": {"Li": 1.71, "O": 65.81, "Si": 30.77, "Ti": 1.71}, "method": "One cell of this glass, which learned potentials quenched from the melt and DFT then relaxed. One cell's values scatter about the glass's. Springs kept the hot anions from pairing. So fast a quench leaves more disorder than a real glass has, and the composition may really crystallise or unmix. VASP then calculated the cells in r²SCAN+rVV10 at one k-point, without spin. A cell counts as relaxed if no force is over 0.15 eV/Å. A learned potential proposes how the ions follow a strain or a field, and directions in which it slides are pinned. That can leave one cell's modulus a fifth too high. The moduli are Voigt's averages, an upper bound. Neighbours are counted within 1.32 times the cation's usual distance to its three nearest anions, and their means are over the cations. The mean bond length averages each kind of bond's median. The formation energy is from the elements' crystals and molecules, whose runs had their own cutoff and k-meshes, with no correction. The electrons' responses are plain r²SCAN's. The spectrum is of independent electrons on a finer mesh, with the empty bands raised by HSE06's shift. Tauc's line is fitted where α is 30,000 to 100,000 per cm, and no gap is given where it ends well below the cells' lowest transitions. The index is at 633 nm, from ε∞ in a finite field, with that spectrum's dispersion.", "check_against_measurements": {"summary": "Against measurements on dense films and bulk glasses of oxides and oxynitrides, this method's mean error, and its root-mean-square error in a change, were: density 1% low and 5% (45 cases); Young's modulus 18% low and 21% (29 cases); index 1% high and 3% (34 cases); dielectric constant κ 3% low and 37% (76 cases); Tauc gap 13% low and 23% (31 cases, and 1 with no value). Over amorphous materials of all sorts, they were 1% high and 2% for 50 bond lengths, and 1% high and 13% for 53 coordination numbers. No formation energy or thermal conductivity was compared.", "properties": {"density": {"bar": "met", "least_change_taken_as_resolved": "12%"}, "Young's modulus": {"bar": "missed, with an error in a change of 21% (23% among films), against a bar of 11% and 64% for predicting no change", "least_change_taken_as_resolved": "26%"}, "refractive index": {"bar": "missed, with an error in a change of 4.1% among films, against a bar of 3.5% and 19% for predicting no change", "least_change_taken_as_resolved": "7%"}, "dielectric constant κ": {"bar": "missed, with an error in a change of 37% (45% among films), against a bar of 15% and 90% for predicting no change", "least_change_taken_as_resolved": "57%"}, "Tauc gap": {"bar": "missed, with an error in a change of 23%, against a bar of 9% and 39% for predicting no change", "least_change_taken_as_resolved": "26%"}, "mean bond length": {"bar": "missed, with an error in a change of 2.7% among films, against a bar of 2% and 22% for predicting no change", "least_change_taken_as_resolved": "4%"}, "mean coordination number": {"bar": "missed, with an error in a change of 13% (15% among films), against a bar of 10% and 69% for predicting no change", "least_change_taken_as_resolved": "17%"}}}, "atoms_in_the_cell": {"O": 66, "Si": 31, "Ti": 2}, "density_g_per_cm3": 2.199, "youngs_modulus_gpa": 65.814, "mean_coordination": 4.061, "mean_bond_length_angstrom": 1.631, "formation_energy_ev_per_atom": -2.991, "bulk_modulus_gpa": 44.828, "shear_modulus_gpa": 26.214, "failures": [], "structure_from_the_learned_potential": {"cubic_cell_side_angstrom": 11.54, "positions_angstrom": {"O": [[5.923, 2.192, 3.217], [9.533, 0.854, 5.862], [5.758, 9.623, 0.163], [5.118, 4.383, 10.384], [0.504, 3.603, 4.519], [6.031, 7.141, 3.622], [2.675, 8.191, 8.332], [7.651, 2.344, 4.908], [10.887, 0.352, 8.006], [0.374, 9.456, 3.25], [10.185, 5.271, 1.019], [7.411, 8.794, 5.162], [4.92, 2.764, 5.312], [6.606, 4.522, 3.474], [8.072, 6.295, 5.017], [1.296, 7.798, 1.357], [2.353, 10.067, 4.812], [5.589, 3.058, 8.029], [3.824, 1.999, 10.095], [9.784, 7.925, 6.177], [10.657, 7.236, 2.701], [6.219, 0.177, 1.576], [7.756, 2.218, 1.187], [11.373, 10.497, 5.664], [2.581, 2.037, 4.423], [0.425, 4.189, 11.008], [0.557, 1.424, 5.957], [2.255, 3.981, 9.233], [7.636, 7.381, 7.455], [0.768, 8.073, 5.467], [3.43, 8.377, 11.478], [4.094, 10.077, 9.567], [0.354, 1.177, 3.345], [8.314, 10.395, 0.571], [7.28, 2.223, 10.089], [6.576, 6.661, 9.895], [5.372, 8.331, 8.273], [4.343, 0.224, 5.105], [2.329, 6.045, 11.087], [9.8, 3.499, 5.919], [11.091, 2.872, 1.596], [7.407, 4.528, 11.516], [0.23, 7.219, 7.879], [6.486, 4.367, 5.862], [3.719, 4.285, 7.02], [9.585, 3.147, 11.039], [8.114, 2.252, 7.54], [10.386, 10.804, 10.401], [3.461, 11.027, 0.26], [1.416, 1.201, 0.889], [5.479, 5.83, 7.711], [11.192, 5.705, 5.837], [3.189, 1.698, 7.021], [10.464, 0.302, 1.276], [2.945, 3.682, 0.213], [3.93, 9.976, 6.901], [0.984, 8.07, 10.334], [1.282, 0.255, 9.869], [10.0, 4.851, 3.615], [0.487, 9.729, 8.491], [8.2, 6.306, 2.416], [4.89, 9.32, 4.465], [6.855, 9.428, 2.613], [7.46, 4.474, 8.947], [10.646, 9.234, 0.96], [5.203, 2.443, 0.749]], "Si": [[0.047, 1.351, 1.774], [5.347, 4.415, 6.948], [6.289, 1.767, 1.759], [0.988, 2.074, 4.546], [7.157, 2.914, 8.614], [4.366, 3.162, 11.168], [3.762, 1.677, 5.455], [10.972, 0.349, 6.379], [6.324, 3.225, 4.493], [1.105, 8.266, 8.737], [10.733, 4.426, 4.983], [0.827, 9.548, 4.804], [8.758, 2.266, 6.035], [9.925, 10.573, 0.416], [11.237, 7.223, 6.337], [4.241, 9.742, 11.156], [11.517, 8.437, 2.063], [8.215, 7.605, 5.952], [7.189, 5.999, 3.662], [6.317, 7.053, 8.309], [6.296, 8.709, 3.958], [6.821, 10.274, 1.233], [11.494, 11.053, 9.237], [3.879, 10.243, 5.311], [2.02, 7.576, 11.473], [1.964, 4.52, 10.735], [8.014, 3.007, 11.358], [10.709, 3.883, 0.406], [3.995, 9.133, 8.25], [6.615, 5.086, 10.226], [9.761, 5.921, 2.437]], "Ti": [[3.477, 2.987, 8.244], [2.491, 0.798, 11.065]]}}, "structure_relaxed_by_dft": {"cubic_cell_side_angstrom": 11.516, "positions_angstrom": {"O": [[5.898, 2.177, 3.193], [9.526, 0.854, 5.859], [5.684, 9.644, 0.109], [5.117, 4.411, 10.397], [0.523, 3.627, 4.557], [5.983, 7.087, 3.603], [2.691, 8.103, 8.303], [7.63, 2.337, 4.9], [10.872, 0.282, 8.004], [0.352, 9.483, 3.195], [10.182, 5.275, 1.02], [7.347, 8.775, 5.116], [4.907, 2.746, 5.286], [6.607, 4.488, 3.434], [8.047, 6.283, 4.988], [1.28, 7.74, 1.364], [2.339, 10.089, 4.732], [5.584, 3.077, 8.011], [3.934, 1.981, 9.958], [9.747, 7.973, 6.077], [10.61, 7.247, 2.718], [6.243, 0.15, 1.59], [7.775, 2.211, 1.195], [11.378, 10.482, 5.659], [2.561, 2.003, 4.407], [0.461, 4.148, 11.045], [0.566, 1.451, 6.018], [2.274, 3.971, 9.233], [7.636, 7.37, 7.42], [0.769, 8.066, 5.377], [3.355, 8.407, 11.425], [4.029, 10.069, 9.491], [0.261, 1.186, 3.434], [8.276, 10.325, 0.512], [7.262, 2.231, 10.076], [6.587, 6.68, 9.877], [5.383, 8.347, 8.233], [4.367, 0.208, 5.068], [2.463, 5.906, 11.259], [9.773, 3.506, 5.91], [11.004, 2.85, 1.632], [7.412, 4.53, 11.507], [0.162, 7.355, 7.821], [6.437, 4.382, 5.818], [3.708, 4.261, 7.003], [9.581, 3.153, 11.0], [8.102, 2.258, 7.529], [10.409, 10.866, 10.434], [3.405, 11.097, 0.188], [1.338, 1.135, 0.999], [5.469, 5.837, 7.706], [11.143, 5.728, 5.849], [3.201, 1.646, 6.988], [10.353, 0.267, 1.381], [2.925, 3.407, 0.163], [3.881, 9.907, 6.827], [0.988, 7.753, 10.289], [1.263, 0.517, 9.882], [9.984, 4.852, 3.611], [0.707, 9.774, 8.733], [8.174, 6.295, 2.39], [4.841, 9.281, 4.383], [6.814, 9.336, 2.537], [7.455, 4.483, 8.939], [10.627, 9.194, 0.914], [5.242, 2.38, 0.699]], "Si": [[11.478, 1.325, 1.857], [5.328, 4.427, 6.938], [6.308, 1.738, 1.753], [0.972, 2.085, 4.588], [7.146, 2.923, 8.598], [4.435, 3.098, 11.076], [3.763, 1.652, 5.421], [10.962, 0.348, 6.387], [6.303, 3.211, 4.471], [1.135, 8.225, 8.757], [10.709, 4.444, 4.989], [0.823, 9.554, 4.743], [8.743, 2.263, 6.024], [9.887, 10.547, 0.433], [11.195, 7.271, 6.274], [4.16, 9.778, 11.085], [11.483, 8.419, 2.042], [8.182, 7.607, 5.905], [7.165, 5.971, 3.634], [6.317, 7.063, 8.289], [6.248, 8.663, 3.899], [6.785, 10.219, 1.18], [0.021, 11.112, 9.295], [3.861, 10.215, 5.247], [2.038, 7.459, 11.482], [1.999, 4.44, 10.758], [8.013, 3.006, 11.339], [10.688, 3.87, 0.43], [3.974, 9.097, 8.195], [6.622, 5.106, 10.223], [9.738, 5.921, 2.433]], "Ti": [[3.454, 2.945, 8.208], [2.453, 0.986, 11.129]]}}, "run_times": ["melt and quench on the learned potential PET-MAD-S 1.6 (with VASP's single points, to correct its pressure), 6 runs (99 to 102 atoms): 5,130 to 7,231 s each on 4 vCPUs (AMD EPYC).", "r²SCAN+rVV10 relaxation in VASP, 6 runs (99 to 102 atoms): 412 to 1,888 s each on 16 vCPUs (AMD EPYC).", "r²SCAN response to a field in VASP, 4 runs (99 to 102 atoms): 624 to 1,964 s each on 16 vCPUs (AMD EPYC, Intel Xeon).", "r²SCAN response to a field in VASP (again, by damped steps, as the Born charges had missed their sum rule), 3 runs (99 to 102 atoms): 1,707 to 4,726 s each on 16 vCPUs (AMD EPYC).", "r²SCAN+rVV10 force constants in VASP, 4 runs (99 to 102 atoms): 516 to 1,578 s each on 16 vCPUs (AMD EPYC).", "r²SCAN+rVV10 elastic constants in VASP, 6 runs (99 to 102 atoms): 992 to 1,602 s each on 16 vCPUs (AMD EPYC).", "HSE06 levels in VASP, 4 runs (99 to 102 atoms): 181 to 258 s each on 16 vCPUs (AMD EPYC).", "r²SCAN optical spectrum in VASP, 4 runs (99 to 102 atoms): 594 to 1,040 s each on 16 vCPUs (AMD EPYC)."]}